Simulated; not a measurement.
{"formula": "RbNaCoBr4", "space_group": "P2_1/m", "property": "Bader charges", "method": {"name": "r²SCAN+U+rVV10 (U = 2.3 eV on Co), with Bader's analysis of the density", "program": "our DFT code", "known_error": "In our tests on over 100 crystals, our DFT code's and VASP's mean charges of an element differed by 0.01 e in the median, and by about 0.3 e at most, in perchlorates, where our DFT code's match a calculation with all the electrons."}, "notes": ["A Bader charge is not an oxidation state: in a salt it's usually smaller, and in an alloy it also counts how the atoms share the space.", "Our own script averages the atoms' charges, and gives any maximum of the density on a bond between two like atoms of a non-metal or metalloid to those atoms.", "The remaining notes are on the crystal's structure and ground state.", "In our tests on five chlorides and bromides, the gap in r²SCAN with a U was up to 1.5 eV too narrow.", "r²SCAN+U+rVV10 can choose the wrong magnetic order, or give one to a crystal that really has none."], "values": {"mean_charges_e": {"Rb": 0.86, "Na": 0.89, "Co": 1.06, "Br": -0.7}, "mean_basin_volumes_Å3": {"Rb": 28.9, "Na": 10.4, "Co": 13.5, "Br": 40.9}}, "structure": {"cell": {"a": 6.922, "b": 7.305, "c": 9.046, "beta": 107.93}, "sites": [["Rb", "2e", 0.2577, 0.25, 0.4416], ["Na", "2e", 0.2735, 0.25, 0.9437], ["Co", "2e", 0.7201, 0.25, 0.8233], ["Br", "2e", 0.9036, 0.25, 0.6357], ["Br", "2e", 0.9477, 0.25, 0.0825], ["Br", "4f", 0.4866, -0.0046, 0.7784]], "relaxed_in": "r²SCAN+U+rVV10 (U = 2.3 eV on Co)", "starting_structure": "a calculated one from the Alexandria database"}, "ground_state": {"method": "r²SCAN+U+rVV10", "program": "our DFT code", "energy_above_hull_meV_per_atom": 26, "magnetic_order": "antiferromagnetic"}, "run_times": {"this_property": ["Our DFT code, r²SCAN+U+rVV10 single point with Bader charges (28 atoms, 45 k-points, spin-polarised): 2.4 min on 16 vCPUs (Intel Xeon)."]}}